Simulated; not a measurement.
{"formula": "C13H11CdNO7", "space_group": "P-1", "property": "refractive index and optical absorption", "method": {"name": "r²SCAN+rVV10 by independent particles, moved to HSE06's gap, without excitons, local fields, phonons or spin–orbit coupling", "program": "dft", "known_error": "In our tests on 54 crystals with direct gaps over 1.2 eV, it missed the refractive index measured below the gap by 3% on average, while Abbe numbers were about a quarter too high, and absorption near the edge was often only half the measured."}, "notes": ["Local fields would lower the index and the absorption most for light polarised perpendicular to its layers. In our tests on four layered semiconductors, that index less the one within the layers was 0.2 to 0.6 too high, so a large birefringence may be half the real one, and a small one many times too small or of the wrong sign.", "The onsets share the error of HSE06's gap. In our tests on 150 semiconductors to which it gave 1 to 4 eV, HSE06 missed the measured gap by 0.3 eV on average, and was up to about 1 eV too narrow in ionic ones.", "Coordinates of k are in the reciprocal axes of the conventional cell.", "The remaining notes are on the crystal's structure and ground state.", "The gap in r²SCAN+rVV10 is typically 20 to 30% too narrow, by our tests."], "values": {"refractive_index_at_long_wavelengths": 1.83, "electronic_permittivity": 3.36, "refractive_index_at_589_nm": 1.9, "refractive_index_at_589_nm_by_polarisation": {"at 35° from a": 1.66, "at 42° from c": 1.84, "at 48° from c": 2.16}, "birefringence_at_long_wavelengths": 0.408, "birefringence_at_589_nm": 0.497, "abbe_number": 16, "onset_of_direct_absorption_at_1_per_μm_eV": 3.95, "onset_above_band_gap_eV": 0.03, "onset_of_direct_absorption_at_10_per_μm_eV": 4.04, "direct_absorption_at_589_nm_per_μm": 0, "efficiency_of_an_ideal_solar_cell_0.5_μm_thick_by_direct_absorption_percent": 0.0}, "structure": {"cell": {"a": 7.786, "b": 9.019, "c": 10.158, "alpha": 70.72, "beta": 75.32, "gamma": 66.82}, "sites": [["N", "2i", 0.2232, 0.0467, 0.0218], ["H", "2i", -0.0094, 0.5706, 0.3425], ["H", "2i", 0.0659, 0.6758, 0.0737], ["H", "2i", 0.1123, 0.6711, 0.3453], ["H", "2i", 0.2452, 0.0493, 0.2773], ["H", "2i", 0.2269, 0.2179, 0.8253], ["H", "2i", 0.2303, 0.858, 0.2078], ["H", "2i", 0.2892, 0.4869, 0.9348], ["H", "2i", 0.2997, 0.8215, 0.4814], ["H", "2i", 0.3244, 0.9658, 0.5196], ["H", "2i", 0.4238, 1.0084, 0.6968], ["H", "2i", 0.4227, 0.6307, 0.0943], ["Cd", "2i", 0.3659, 0.356, 0.3932], ["C", "2i", -0.0034, 0.2549, 0.311], ["C", "2i", 0.021, 0.2149, 0.4618], ["C", "2i", 0.0458, 0.6961, 0.9665], ["C", "2i", 0.1012, 0.1702, 0.0948], ["C", "2i", 0.1266, 0.1493, 0.2312], ["C", "2i", 0.158, 0.6145, 0.7468], ["C", "2i", 0.174, 0.5895, 0.8866], ["C", "2i", 0.2751, 0.0867, 0.8793], ["C", "2i", 0.281, 0.8827, 0.0961], ["C", "2i", 0.2993, 0.4969, 0.6629], ["C", "2i", 0.3841, 0.9679, 0.8094], ["C", "2i", 0.3887, 0.7591, 0.0318], ["C", "2i", 0.4484, 0.7948, 0.883], ["O", "2i", 0.1192, 0.7931, 0.4454], ["O", "2i", 0.1156, 0.584, 0.3059], ["O", "2i", 0.1825, 0.1865, 0.4898], ["O", "2i", 0.2313, 0.4342, 0.602], ["O", "2i", 0.3949, 0.8572, 0.4998], ["O", "2i", 0.4494, 0.3223, 0.1749], ["O", "2i", 0.4719, 0.4621, 0.6608]], "relaxed_in": "r²SCAN+rVV10", "starting_structure": "a measured one from the Crystallography Open Database"}, "ground_state": {"method": "r²SCAN+rVV10", "program": "dft", "energy_above_hull_meV_per_atom": 170, "magnetic_order": "none"}, "notes_on_the_results": {"notes": ["Every transition is moved up by 0.74 eV, which makes the least direct gap 3.93 eV, as in HSE06. That is also its band gap, to within 0.02 eV.", "The transition across r²SCAN+rVV10's least direct gap, at the zone-boundary point k = (0.5, 0.5, 0.5), is forbidden or nearly so: its Kane energy 2|p|²/m is under 0.01 eV. The first transition at that point whose mean Kane energy is 1 eV or more lies 0.28 eV higher.", "Some polarisation reaches 1 per μm at 3.93 eV, and at 4.51 eV all of them do, a spread of 0.58 eV. The first polarisation lies at 52° from b and the last at 22° from a, 75° apart.", "Up to 11 eV, the mean ε₂, smoothed by 0.1 eV, has peaks of 5.5 at 4.2 eV, 2.7 at 6.5 eV and 1.7 at 7.8 eV.", "The remaining notes are on the crystal's structure and ground state.", "Its volume ends 5% smaller than in the measured structure from which it began. The calculation leaves out thermal and zero-point expansion."]}, "run_times": {"this_property": ["HSE06 single point with band energies (66 atoms, 12 k-points, bands at 6 k-points): 33 s on 32 vCPUs (AMD EPYC).", "r²SCAN+rVV10 single point with independent-particle optics (66 atoms, 36 k-points, 283 bands, k·p interpolation between the k-points): 74 s on 16 vCPUs (AMD EPYC).", "r²SCAN+rVV10 single point with independent-particle optics (66 atoms, 36 k-points, 1 k-point for the optics, 91 empty bands): 45 s on 16 vCPUs (AMD EPYC).", "Together these used 49 vCPU-minutes."]}}